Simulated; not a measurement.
{"formula": "NiVSbO6", "space_group": "P-31c", "property": "a calculation that gave no result", "of": {"calculation": "magnetocrystalline anisotropy", "settings": {"functional": "r2SCAN", "self-consistent": false}}, "method": {"name": "magnetocrystalline anisotropy, for the crystal as relaxed in r²SCAN+U (U = 2.4 eV on Ni and 1 eV on V)", "program": "dft"}, "notes": ["The remaining notes are on the crystal's structure and ground state.", "In our tests on oxides of divalent Mn or Ni, the gap in r²SCAN with a U was mostly too narrow, by up to 1.8 eV.", "r²SCAN+U can choose the wrong magnetic order, or give one to a crystal that really has none."], "structure": {"cell": {"a": 5.021, "c": 8.791}, "sites": [["Ni", "2b", 0, 0, 0], ["V", "2c", "1/3", "2/3", 0.25], ["Sb", "2d", "2/3", "1/3", 0.25], ["O", "12i", 0.015, 0.3604, 0.1319]], "relaxed_in": "r²SCAN+U (U = 2.4 eV on Ni and 1 eV on V)", "starting_structure": "a calculated one from the Alexandria database"}, "ground_state": {"method": "r²SCAN+U", "program": "dft", "energy_above_hull_meV_per_atom": 144, "magnetic_order": "antiferromagnetic"}, "notes_on_the_results": {"notes": ["The anisotropy is not settled, since the spins' response to spin–orbit coupling comes out unstable. An unstable response may be the method's fault, or the calculated collinear order may be no minimum."]}, "run_times": {"this_calculation": ["r²SCAN single point with force-theorem magnetic anisotropy, stopped by an error, 3 runs (36 atoms, 45 k-points, spin-polarised): 66 s to 2.8 min each on 16 vCPUs (AMD EPYC), summing to 5.2 min."]}}